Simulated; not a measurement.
{"formula": "Sr2MnV2O8(OH)", "space_group": "P2_1", "property": "orbital make-up of the electronic states", "method": {"name": "r²SCAN+U (U = 1.7 eV on Mn and 1 eV on V), with Löwdin's projections of the states", "program": "our DFT code", "known_error": "In our tests on eleven compounds of Cr to Ni, VASP's U, which acts on other orbitals than our DFT code's, gave the d states 1 to 9 points more of the valence edge, in one made the lowest empty state another band's, and moved the d states' centre up by up to 0.4 eV and the anion's p down by up to 0.6 in the five where those were compared, while another choice of orbitals often changes a share by 10 to 60% of itself."}, "notes": ["Our DFT code projects the states on free atoms' orbitals, made orthogonal by Löwdin's method, and our own script averages over energy, so counts and shares are approximate.", "A shell's centre is the mean energy of the middle 80% of its filled states, over all its element's atoms, and its marks are the means around their 10% and 90% points. Its count includes its share of the bonds, so a formally empty shell has one too.", "What a shell has below the lowest energy that is counted, as in the 2s bands of N, O and F, is left out, so its count can be short.", "Energies are from the valence-band top, and states are counted down to −12 eV. A shell may have gaps between its marks, so its centre is a mean and needn't be a level. Weight in a distant band can pull a mark far out, and the centre too.", "The U lowers the filled states of the shell that it acts on and raises the empty ones, so these figures depend on its size.", "The shares of the highest filled and the lowest empty state are means over any states that are degenerate with them. Those within 0.3 eV can differ, since a flatter band nearby can outweigh that state.", "The rest of the states lies in shells that aren't named, such as most elements' outer s, or in no orbital, as between the atoms. Most metals' empty p shells aren't projected on, so their neighbours' counts and shares take in part of that weight.", "The empty d shell of Sr is projected on for the shares, and not for the counts.", "The d shell of Sr is wide enough to take in part of the neighbours' states, so its weight in the filled states can be too high.", "The remaining notes are on the crystal's structure and ground state.", "In our tests on oxides, the gap in r²SCAN with a U missed measured ones by 0.5 eV on average, and was about as often too wide as too narrow.", "r²SCAN+U can choose the wrong magnetic order, or give one to a crystal that really has none."], "caution": "The crystal's structure or ground state is in some doubt; see the notes after the results.", "structure": {"cell": {"a": 7.606, "b": 6.151, "c": 8.654, "beta": 111.14}, "sites": [["Sr", "2a", 0.1682, 0, 0.0903], ["Sr", "2a", 0.2322, 0.539, 0.7412], ["Mn", "2a", 0.489, 0.27, 0.4966], ["V", "2a", 0.0453, 0.5182, 0.3225], ["V", "2a", 0.4595, 0.5252, 0.16], ["O", "2a", -0.0022, 0.795, 0.8018], ["O", "2a", 0.0327, 0.2397, 0.8034], ["O", "2a", 0.0671, 0.9853, 0.5426], ["O", "2a", 0.2315, 0.5556, 0.0473], ["O", "2a", 0.2847, 0.5342, 0.445], ["O", "2a", 0.3319, 0.0119, 0.4252], ["O", "2a", 0.4284, 0.0031, 0.9726], ["O", "2a", 0.4684, 0.2554, 0.7108], ["O", "2a", 0.5041, 0.7836, 0.7226], ["H", "2a", 0.2323, 0.0043, 0.4768]], "relaxed_in": "r²SCAN+U (U = 1.7 eV on Mn and 1 eV on V)", "starting_structure": "a calculated one from the Open Quantum Materials Database"}, "values": {"filled_shells": {"Mn 3d": {"electrons_per_atom": 4.9, "centre_eV": -4.0, "lower_mark_eV": -5.9, "upper_mark_eV": -1.3}, "V 3d": {"electrons_per_atom": 2.9, "centre_eV": -3.98, "lower_mark_eV": -5.0, "upper_mark_eV": -2.9}, "O 2p": {"electrons_per_atom": 4.9, "centre_eV": -3.15, "lower_mark_eV": -5.2, "upper_mark_eV": -1.5}, "H 1s": {"electrons_per_atom": 0.3, "centre_eV": -7.22, "lower_mark_eV": -7.9, "upper_mark_eV": -4.6}}, "shares_within_0.3_eV_of_the_valence_band_top_percent": {"O 2p": 54, "Mn 3d": 37, "V 3d": 5, "Sr 4d": 1, "the rest": 3}, "shares_within_0.3_eV_of_the_conduction_band_bottom_percent": {"Mn 3d": 50, "O 2p": 27, "V 3d": 15, "Sr 4d": 1, "the rest": 8}, "shares_of_the_highest_filled_state_percent": {"O 2p": 56, "Mn 3d": 36, "V 3d": 5, "Sr 4d": 1, "the rest": 2}, "shares_of_the_lowest_empty_state_percent": {"Mn 3d": 50, "O 2p": 25, "V 3d": 16, "Sr 4d": 1, "the rest": 8}, "other_spins_edge_below_the_valence_band_top_eV": 1.21, "other_spins_edge_above_the_conduction_band_bottom_eV": 1.4, "top_and_bottom_have_opposite_spins": false}, "ground_state": {"method": "r²SCAN+U", "program": "our DFT code", "energy_above_hull_meV_per_atom": 0, "magnetic_order": "ferromagnetic", "kind_of_order_is_decided_in_this_method": false}, "notes_on_the_results": {"notes": ["The remaining notes are on the crystal's structure and ground state.", "The magnetic order is undecided, since the lowest states are too close to rank with confidence.", "The electrons with a U may settle in several states, and this is the lowest that a search found in this cell."]}, "run_times": {"this_property": ["Our DFT code, r²SCAN+U single point with density of states, 2 runs (30 atoms, 48 k-points, 504-point k-mesh for the density of states, spin-polarised): 7.3 to 8.6 min each on 16 vCPUs (Intel Xeon).", "Of these, the runs added for the analysis of the shells (methods run: r²SCAN+U) used 1.9 vCPU-hours.", "Of these, the runs added for the analysis of the band edges (methods run: r²SCAN+U) used 2.3 vCPU-hours.", "A calculation may also rest on runs that weren't added for it."]}}